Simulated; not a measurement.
{"formula": "Ca2LaAu", "space_group": "Pnma", "property": "Mössbauer parameters", "of": {"nucleus": "197Au"}, "method": {"name": "r²SCAN", "program": "dft", "known_error": "Those of linear gold(I) were 11 to 38% too small, and those of square-planar gold(III) up to 1.9 mm/s off, most of all where the measured one is near zero. These runs use the DFT code's usual PAW data, as the ground state did."}, "notes": ["The hyperfine field rests on the calculated magnetic order, leaves out its orbital and dipolar parts, which can be as large, and isn't given as a value. It has hardly been tested at this nucleus, and may be several times off.", "Spin–orbit coupling is left out, which can move the gradients at and beside Au. In our tests it moved some heavy elements' by next to nothing, and Bi's in Bi₂Se₃ by over half.", "The gradients are those of the magnetic state, whose order, uneven filling of the orbitals or slight distortion can give a site a gradient or an asymmetry that the structure's symmetry forbids.", "Where the asymmetry is near 1, the signs and Vzz's axis say little.", "The line was fitted to shifts from −1.47 to +2.45 mm/s, so one outside that range may be further off.", "The remaining notes are on the crystal's structure and ground state.", "r²SCAN can give a metal moments that are too large, or that the real one lacks, and can choose the wrong order."], "structure": {"cell": {"a": 7.597, "b": 10.634, "c": 6.598}, "sites": [["Ca", "8d", 0.1738, 0.0638, 0.1694], ["La", "4c", 0.0305, 0.25, 0.635], ["Au", "4c", 0.3845, 0.25, 0.4294]], "relaxed_in": "r²SCAN", "starting_structure": "a calculated one from the Alexandria database"}, "values": {"sites": {"Au": {"isomer_shift_mm_per_s": null, "quadrupole_splitting_mm_per_s": 2.59, "Vzz_1e21_V_per_m2": 21.7, "asymmetry": 0.89, "Vzz_axis": "along a", "contact_hyperfine_field_T": null}}}, "ground_state": {"method": "r²SCAN", "program": "dft", "energy_above_hull_meV_per_atom": null, "magnetic_order": "ferromagnetic"}, "notes_on_the_results": {"notes": ["The parameters are for atoms at rest. Velocities are for the γ ray of 77.3 keV. The splitting has the sign of eQVzz, for the ground level's tabulated quadrupole moment Q of +547 mb (Stone, IAEA, INDC(NDS)-0833, 2021).", "At Au the isomer shift comes out as +7.28 mm/s.", "At Au the calculation gives a contact hyperfine field of +50.7 T, counted as positive along the crystal's net spin moment.", "The isomer shift is against a source in Pt, from the density at the nucleus by a straight line that is fitted to the measured shifts of 12 sites. It misses those by nearly a fifth of their range, so the shift isn't given as a value.", "The remaining notes are on the crystal's structure and ground state.", "We don't give the energy above the hull, which is in doubt."]}, "run_times": {"this_property": ["r²SCAN single point with electric field gradients (16 atoms, 336 k-points, spin-polarised): 3.0 min on 16 vCPUs (Intel Xeon).", "r²SCAN single point with electric field gradients on a coarser k-mesh as a check (16 atoms, 180 k-points, spin-polarised): 3.1 min on 16 vCPUs (Intel Xeon).", "Together these used 97 vCPU-minutes."]}}